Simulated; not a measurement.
{"formula": "Zr", "space_group": "P6_3/mmc", "property": "formation and cohesive energy", "units": {"cohesive energy": "eV per atom"}, "notes": ["The measured volume is a single paper's, mostly at room temperature, and other papers' can differ from it by 1 or 2%.", "These energies are for 0 K, without zero-point motion, and without spin–orbit coupling unless their method names it.", "The starting structure is a measured one from the Crystallography Open Database, with 2 atoms in the primitive cell.", "A method without structure_from relaxed the crystal itself. Its time sums all of its runs on this crystal, with any search of magnetic orders. A method with structure_from starts from that ground state, whose runs its time leaves out, and so does one with relaxed_again_from, which then relaxes the crystal by its own method. Runs on elements and free atoms, which many crystals share, are mostly left out too. Machines differ, so like runs' times can differ severalfold. K-points are counted before symmetry."], "calculated": {"meta-GGAs": [{"method": "r²SCAN", "program": "our DFT code", "values": {"cohesive energy": 5.68}, "volume_above_measured_percent": 0.9, "vCPU_hours": 0.087, "longest_run": "Our DFT code, r²SCAN relaxation (2 atoms, 5,200 k-points, 4 steps): 39 s on 4 vCPUs (Intel Xeon)"}, {"method": "r²SCAN", "program": "VASP 6.6.1", "values": {"cohesive energy": 5.67}, "volume_above_measured_percent": 1.0}, {"method": "r²SCAN+rVV10", "program": "our DFT code", "values": {"cohesive energy": 5.97}, "volume_above_measured_percent": -0.1, "vCPU_hours": 0.074, "longest_run": "Our DFT code, r²SCAN+rVV10 relaxation (2 atoms, 2,250 k-points, 5 steps): 16 s on 4 vCPUs (AMD EPYC)"}]}, "without_a_value": [{"methods": ["AM05 in VASP"], "why": "It gave no result. The electrons did not reach self-consistency."}]}